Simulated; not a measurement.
{"formula": "Rb3AuSi4", "space_group": "Pmmn", "property": "electric field gradients and quadrupole couplings", "method": {"name": "r²SCAN", "program": "dft", "known_error": "These runs use's own PAW data, which differ from the ground state's."}, "notes": ["The gradients are for atoms at rest. Vzz is the tensor's principal value of largest size. A coupling is the size of eQVzz/h, for the isotope's tabulated quadrupole moment Q (Stone, IAEA, INDC(NDS)-0833, 2021). A site's number counts its element's sites in the structure's order.", "Spin–orbit coupling is left out, which can move the gradients at and beside Au. In our tests it moved some heavy elements' by next to nothing, and Bi's in Bi₂Se₃ by over half.", "The remaining notes are on the crystal's structure and ground state.", "In an intermetallic compound, boride, carbide or silicide of a transition metal, the gap in r²SCAN can be too wide as well as too narrow."], "caution": "Some of these results are doubtful; see the notes after them.", "structure": {"origin_choice": 2, "cell": {"a": 6.947, "b": 12.429, "c": 5.93}, "sites": [["Rb", "2a", 0.25, 0.25, 0.0691], ["Rb", "4e", 0.25, 0.0189, 0.6602], ["Au", "2b", 0.25, 0.75, 0.8066], ["Si", "4e", 0.25, 0.6468, 0.1723], ["Si", "4f", 0.5671, 0.25, 0.5623]], "relaxed_in": "r²SCAN", "starting_structure": "a calculated one, made by putting other elements into a structure from the Materials Project or the Crystallography Open Database and relaxing it with the learned potential PET-OMat"}, "values": {"sites": {"Rb1": {"Vzz_1e21_V_per_m2": 8.25, "asymmetry": 0.68, "isotope": "87Rb", "quadrupole_coupling_size_MHz": 26.6, "highest_NQR_line_MHz": 14.3}, "Rb2": {"Vzz_1e21_V_per_m2": -4.62, "asymmetry": 0.34, "isotope": "87Rb", "quadrupole_coupling_size_MHz": 14.9, "highest_NQR_line_MHz": 7.6}, "Au": {"Vzz_1e21_V_per_m2": -49.7, "asymmetry": 0.11, "Vzz_axis": "along c", "isotope": "197Au", "quadrupole_coupling_size_MHz": 658, "highest_NQR_line_MHz": 329}, "Si1": {"Vzz_1e21_V_per_m2": 1.76, "asymmetry": 0.97}, "Si2": {"Vzz_1e21_V_per_m2": 1.5, "asymmetry": 0.9}}}, "ground_state": {"method": "r²SCAN", "program": "dft", "energy_above_hull_meV_per_atom": 0, "magnetic_order": "none"}, "notes_on_the_results": {"notes": ["By Löwdin's projections in the DFT code, Au's d orbitals hold 9.66 electrons, and dxy + dx²−y² − (dxz + dyz)/2 − dz² is +0.15, with z along the axis of Vzz. These counts move charge from anions to cations, so they compare only between sites with like neighbours, and to about 0.03 electron. A positive imbalance makes Vzz more positive, but uneven p orbitals, which aren't counted, often outweigh it.", "The gradient at Au is less sure than the known error says. Those of linear gold(I) were 11 to 38% too small, and those of square-planar gold(III) up to 1.9 mm/s off, most of all where the measured one is near zero.", "Where the asymmetry is near 1, Vzz's sign and axis say little."]}, "run_times": {"this_property": ["r²SCAN single point with electric field gradients (16 atoms, 80 k-points): 44 s on 4 vCPUs (Intel Xeon).", "r²SCAN single point (16 atoms, 80 k-points): 22 s on 4 vCPUs (Intel Xeon).", "Together these used 4.4 vCPU-minutes."]}}